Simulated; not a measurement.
{"material": "amorphous Be₀.₆Ta₀.₄O₁.₆ on GaN", "family": "amorphous insulators on GaN and silicon carbide", "design": {"channel": "GaN", "host": "Be", "guest": "Ta", "share": 0.4, "nitrogen": 0}, "what": "one cell of amorphous Be₀.₆Ta₀.₄O₁.₆", "formula": "Be27Ta18O72", "method": "Quenched from the melt with the learned potential PET-MAD, which also gave the vibrations, and relaxed with its cell in r²SCAN (our DFT code). The gap with vibrations is from one snapshot, so its difference from the gap at rest is noisy. A gap is at Γ. It passes over one filled level for every 20 anions, and up to as many empty ones that are spread over fewer than ten atoms. The optical permittivity is from r²SCAN in VASP.", "check_against_measurements": {"summary": "Barriers for holes were compared with 18 photoemission values from three groups, mostly of simple oxides on GaN. A change of insulator within one group's values was 0.63 eV off, against 1.03 eV for predicting no change, but among the metal oxides alone it was hardly better than predicting no change. Barriers for electrons failed the same check (1.6 eV off, no better than no change), and oxynitrides, the interface's own dipole and the other properties are unchecked.", "properties": {"barrier for holes": {"bar": "missed, with an error in a change of 0.63 eV, where 0.5 was allowed and predicting no change gives 1.03", "least_change_taken_as_resolved": "0.65 eV"}}, "failed": {"barrier for electrons": "an error in a change of 1.63 eV, against a bar of 0.50 and 1.60 for predicting no change"}}, "known_limit": "Against 12 measured cases on GaN and SiC, ten of this method's conduction edges were within about 0.8 eV, as often high as low. MgO's was about 3 eV too low, and that of an oxide of Al and Ti 1.5 eV too high. So a change in the barrier for electrons between insulators was no better than predicting none.", "caveats": ["By our own rule, a cell is partly crystallised if its cations' strongest Bragg peak is over half a perfect crystal's. Glassy ones have 0.15 to 0.4 of it, and some lie between.", "The hybrid's gaps of these glasses can miss those of real films by about 2 eV either way. Silica's is 9.9 eV against a measured 8.9 (Afanas'ev and Stesmans, 2000), and MgO's barriers on GaN are 2.3 eV for holes and 0.1 for electrons, against a measured 1.2 and 2.8 (Supardan and colleagues, 2019)."], "quench_ps": 14.4, "partly_crystallised": false, "density_g_cm3": 5.468, "optical_permittivity_zz": 3.364, "gap_ev": {"r2scan": 4.431, "hse06": 5.314, "dielectric_dependent_pbe0": 6.534, "dielectric_dependent_pbe0_with_vibrations": 6.162}, "cations": {"Be": {"anions_around": 3.519, "median_bond_angstrom": 1.585}, "Ta": {"anions_around": 5.556, "median_bond_angstrom": 1.962}}, "largest_force_left_ev_angstrom": 0.026, "structure_from_learned_potential": {"lattice_angstrom": [[11.246, 0.0, 0.0], [0.0, 11.246, 0.0], [0.0, 0.0, 11.246]], "sites_fractional": [["O", 0.6211, 0.145, 0.8425], ["Be", 0.0554, 0.2115, 0.333], ["O", 0.475, 0.672, 0.4234], ["O", 0.7472, 0.5736, 0.0494], ["Be", 0.4773, 0.2954, 0.0183], ["O", 0.2905, 0.7028, 0.1159], ["Be", 0.8963, 0.0824, 0.9446], ["O", 0.1329, 0.8941, 0.1714], ["O", 0.475, 0.824, 0.0674], ["Be", 0.8595, 0.1374, 0.4627], ["O", 0.2126, 0.3965, 0.5006], ["O", 0.82, 0.0749, 0.5829], ["O", 0.0059, 0.1882, 0.4666], ["O", 0.6311, 0.1537, 0.25], ["O", 0.6674, 0.9255, 0.1773], ["O", 0.413, 0.6293, 0.9184], ["O", 0.1997, 0.5312, 0.2784], ["O", 0.806, 0.2703, 0.4629], ["Be", 0.5893, 0.1749, 0.7122], ["Be", 0.1427, 0.003, 0.2546], ["O", 0.4435, 0.1678, 0.989], ["O", 0.8569, 0.1938, 0.8488], ["O", 0.6559, 0.9155, 0.6704], ["O", 0.442, 0.3242, 0.4728], ["O", 0.1092, 0.145, 0.6803], ["Be", 0.7329, 0.1668, 0.9094], ["Ta", 0.6336, 0.6563, 0.3922], ["O", 0.4606, 0.7954, 0.7293], ["Be", 0.7324, 0.641, 0.1683], ["Be", 0.0471, 0.5394, 0.1746], ["O", 0.9379, 0.4913, 0.8994], ["Ta", 0.9963, 0.2419, 0.7735], ["O", 0.4779, 0.4838, 0.6715], ["Be", 0.07, 0.4599, 0.9423], ["Ta", 0.9858, 0.8103, 0.1288], ["O", 0.7536, 0.5588, 0.2977], ["O", 0.0651, 0.1096, 0.244], ["Be", 0.3984, 0.7808, 0.3948], ["O", 0.2933, 0.9807, 0.7042], ["Ta", 0.1052, 0.4807, 0.4147], ["O", 0.8444, 0.2798, 0.2271], ["O", 0.4651, 0.8757, 0.2844], ["O", 0.1042, 0.6189, 0.5117], ["Ta", 0.8167, 0.3898, 0.3366], ["O", 0.8809, 0.9699, 0.8554], ["Ta", 0.5088, 0.2686, 0.2958], ["O", 0.3317, 0.3096, 0.2924], ["Be", 0.3165, 0.1237, 0.0155], ["O", 0.3641, 0.8787, 0.4984], ["Be", 0.3299, 0.5977, 0.0297], ["Be", 0.307, 0.9616, 0.8522], ["O", 0.0854, 0.4448, 0.083], ["O", 0.4498, 0.9664, 0.8705], ["O", 0.0725, 0.7468, 0.7101], ["O", 0.9148, 0.9707, 0.1468], ["Ta", 0.3256, 0.8648, 0.1709], ["Be", 0.0075, 0.077, 0.1257], ["O", 0.4822, 0.3863, 0.9177], ["O", 0.0091, 0.7859, 0.9666], ["O", 0.6601, 0.8661, 0.8986], ["O", 0.0781, 0.6776, 0.179], ["O", 0.865, 0.8422, 0.6122], ["Be", 0.236, 0.8769, 0.4226], ["Ta", 0.5208, 0.5145, 0.8312], ["O", 0.5139, 0.3269, 0.1457], ["O", 0.9571, 0.516, 0.2734], ["O", 0.438, 0.112, 0.3457], ["Ta", 0.1307, 0.7308, 0.8616], ["O", 0.9465, 0.4257, 0.4591], ["O", 0.0218, 0.1167, 0.9977], ["Be", 0.8868, 0.6363, 0.3004], ["Be", 0.217, 0.0862, 0.7474], ["Be", 0.3084, 0.0962, 0.3837], ["O", 0.8531, 0.725, 0.1849], ["O", 0.3158, 0.0037, 0.0898], ["O", 0.5743, 0.9767, 0.4777], ["O", 0.4898, 0.0995, 0.6592], ["O", 0.2272, 0.2301, 0.068], ["O", 0.1104, 0.8771, 0.4845], ["Be", 0.2999, 0.3025, 0.4453], ["Ta", 0.7921, 0.5643, 0.8945], ["Be", 0.5004, 0.991, 0.3628], ["Ta", 0.7537, 0.057, 0.196], ["O", 0.7749, 0.1104, 0.0298], ["O", 0.0965, 0.3143, 0.8828], ["O", 0.9262, 0.7168, 0.4065], ["Ta", 0.4499, 0.9408, 0.6377], ["O", 0.8383, 0.7098, 0.8156], ["O", 0.633, 0.2863, 0.6433], ["O", 0.1606, 0.5759, 0.902], ["O", 0.2596, 0.8306, 0.8877], ["O", 0.2697, 0.7662, 0.3274], ["O", 0.6301, 0.3711, 0.3668], ["O", 0.6636, 0.5388, 0.5165], ["Be", 0.925, 0.3089, 0.5282], ["Be", 0.2147, 0.6658, 0.2348], ["Be", 0.5094, 0.0887, 0.9026], ["Ta", 0.7837, 0.8645, 0.7824], ["O", 0.1036, 0.3322, 0.2976], ["O", 0.9482, 0.3407, 0.6617], ["O", 0.3234, 0.4722, 0.0841], ["O", 0.2327, 0.0945, 0.8848], ["O", 0.71, 0.7905, 0.438], ["O", 0.2423, 0.1722, 0.4724], ["O", 0.8083, 0.0336, 0.368], ["Be", 0.1232, 0.1624, 0.5378], ["Be", 0.5679, 0.8262, 0.1823], ["O", 0.6161, 0.6587, 0.8625], ["O", 0.253, 0.9847, 0.3279], ["Be", 0.1385, 0.1888, 0.9641], ["Ta", 0.0117, 0.7616, 0.539], ["Ta", 0.5681, 0.4001, 0.5518], ["Ta", 0.7391, 0.9464, 0.5171], ["Ta", 0.5042, 0.7934, 0.8972], ["Ta", 0.2243, 0.3702, 0.1655], ["O", 0.6155, 0.7002, 0.2208], ["O", 0.6868, 0.4571, 0.82]]}, "structure_after_r2scan": {"lattice_angstrom": [[11.376, -0.101, 0.048], [-0.101, 11.161, -0.257], [0.048, -0.257, 11.134]], "sites_fractional": [["O", 0.6188, 0.1485, 0.8487], ["Be", 0.0578, 0.2161, 0.334], ["O", 0.4743, 0.6747, 0.4237], ["O", 0.7424, 0.5708, 0.0463], ["Be", 0.4748, 0.2982, 0.0171], ["O", 0.2878, 0.7021, 0.1115], ["Be", 0.8957, 0.0815, 0.9479], ["O", 0.1325, 0.8905, 0.173], ["O", 0.4752, 0.8244, 0.0674], ["Be", 0.8588, 0.1466, 0.467], ["O", 0.2192, 0.4084, 0.501], ["O", 0.8286, 0.0856, 0.589], ["O", 0.0085, 0.1972, 0.4678], ["O", 0.6281, 0.1542, 0.2387], ["O", 0.6692, 0.9205, 0.1786], ["O", 0.4134, 0.6265, 0.9142], ["O", 0.2063, 0.5344, 0.2784], ["O", 0.8108, 0.2817, 0.4708], ["Be", 0.5851, 0.1783, 0.7189], ["Be", 0.1467, 0.0034, 0.2557], ["O", 0.4362, 0.1685, 0.9905], ["O", 0.8555, 0.1888, 0.8518], ["O", 0.6632, 0.9245, 0.6761], ["O", 0.4444, 0.3316, 0.466], ["O", 0.1087, 0.1356, 0.676], ["Be", 0.7329, 0.1623, 0.9132], ["Ta", 0.6315, 0.6576, 0.3941], ["O", 0.4692, 0.7907, 0.7231], ["Be", 0.7306, 0.6378, 0.1692], ["Be", 0.0374, 0.5362, 0.1678], ["O", 0.9344, 0.4867, 0.9009], ["Ta", 0.9906, 0.2324, 0.7665], ["O", 0.4793, 0.4805, 0.667], ["Be", 0.0672, 0.4542, 0.9376], ["Ta", 0.9854, 0.8068, 0.1329], ["O", 0.7517, 0.5571, 0.2978], ["O", 0.0705, 0.1089, 0.2467], ["Be", 0.3982, 0.781, 0.393], ["O", 0.2889, 0.9702, 0.7043], ["Ta", 0.1132, 0.4871, 0.416], ["O", 0.8492, 0.272, 0.2335], ["O", 0.4662, 0.8757, 0.2862], ["O", 0.1124, 0.6342, 0.5075], ["Ta", 0.8228, 0.3927, 0.3391], ["O", 0.8851, 0.9638, 0.86], ["Ta", 0.5091, 0.2691, 0.2912], ["O", 0.3312, 0.3075, 0.2871], ["Be", 0.3106, 0.1217, 0.0161], ["O", 0.3643, 0.8837, 0.4976], ["Be", 0.3353, 0.5961, 0.0277], ["Be", 0.3027, 0.9556, 0.8523], ["O", 0.0877, 0.4419, 0.0793], ["O", 0.4465, 0.9639, 0.8665], ["O", 0.0645, 0.7501, 0.7103], ["O", 0.9145, 0.9678, 0.1516], ["Ta", 0.3278, 0.8662, 0.1708], ["Be", 0.0076, 0.0737, 0.1298], ["O", 0.4796, 0.3812, 0.912], ["O", 0.0048, 0.7769, 0.9688], ["O", 0.6595, 0.8672, 0.8987], ["O", 0.0762, 0.673, 0.1793], ["O", 0.867, 0.8513, 0.613], ["Be", 0.2378, 0.8811, 0.4226], ["Ta", 0.5218, 0.5087, 0.8284], ["O", 0.517, 0.3342, 0.1446], ["O", 0.9518, 0.5137, 0.2698], ["O", 0.4425, 0.1128, 0.3497], ["Ta", 0.1259, 0.7245, 0.8591], ["O", 0.9538, 0.4363, 0.4627], ["O", 0.0187, 0.1144, 0.0031], ["Be", 0.8841, 0.6361, 0.3006], ["Be", 0.2107, 0.0757, 0.7463], ["Be", 0.3127, 0.101, 0.3844], ["O", 0.8526, 0.721, 0.1877], ["O", 0.3132, 0.002, 0.0892], ["O", 0.5769, 0.9812, 0.4846], ["O", 0.4816, 0.1014, 0.6709], ["O", 0.2223, 0.2285, 0.066], ["O", 0.1121, 0.8894, 0.484], ["Be", 0.3024, 0.31, 0.4427], ["Ta", 0.7917, 0.5597, 0.891], ["Be", 0.5015, 0.992, 0.3709], ["Ta", 0.7533, 0.0561, 0.1971], ["O", 0.7755, 0.1053, 0.031], ["O", 0.0904, 0.304, 0.8798], ["O", 0.9277, 0.7189, 0.4076], ["Ta", 0.4472, 0.9404, 0.6436], ["O", 0.835, 0.7031, 0.8089], ["O", 0.6293, 0.2802, 0.6398], ["O", 0.1527, 0.5681, 0.8898], ["O", 0.2547, 0.8251, 0.8864], ["O", 0.2702, 0.7681, 0.3261], ["O", 0.6368, 0.3649, 0.3667], ["O", 0.665, 0.5432, 0.5179], ["Be", 0.9324, 0.32, 0.5303], ["Be", 0.2117, 0.6671, 0.2313], ["Be", 0.5049, 0.0898, 0.9025], ["Ta", 0.7859, 0.8605, 0.7826], ["O", 0.1041, 0.3372, 0.2969], ["O", 0.9519, 0.3445, 0.6678], ["O", 0.3253, 0.4703, 0.0785], ["O", 0.2271, 0.0867, 0.8848], ["O", 0.7109, 0.7941, 0.4412], ["O", 0.243, 0.1799, 0.4717], ["O", 0.8032, 0.0428, 0.3713], ["Be", 0.124, 0.1633, 0.5357], ["Be", 0.5672, 0.8232, 0.1845], ["O", 0.6164, 0.6558, 0.8629], ["O", 0.2572, 0.9867, 0.3266], ["Be", 0.1336, 0.1836, 0.9632], ["Ta", 0.0147, 0.772, 0.5387], ["Ta", 0.5764, 0.3971, 0.5485], ["Ta", 0.7409, 0.9544, 0.5233], ["Ta", 0.5071, 0.7913, 0.8938], ["Ta", 0.2257, 0.3734, 0.1642], ["O", 0.6147, 0.6977, 0.2218], ["O", 0.6857, 0.4515, 0.813]]}, "run_times": ["r²SCAN and HSE06 on the channel's crystal in our DFT code (4 atoms): 11 s on 16 vCPUs (Intel Xeon).", "melt, quench and vibrations of the glass with PET-MAD, 6 runs (117 atoms): 2,863 to 4,003 s each on 4 vCPUs (AMD EPYC).", "r²SCAN relaxation of the glass in our DFT code, 6 runs (117 atoms): 340 to 501 s each on 16 vCPUs (AMD EPYC, Intel Xeon).", "levels of the glass in our DFT code, once with HSE06 and twice with dielectric-dependent PBE0, 6 runs (117 atoms): 192 to 860 s each on 16 vCPUs (AMD EPYC, Intel Xeon).", "melt and quench of the insulator on the channel with PET-MAD, 10 runs (294 atoms): 1,228 to 2,573 s each on 16 vCPUs (AMD EPYC).", "r²SCAN relaxation of the stack in our DFT code, 10 runs (384 atoms): 313 to 788 s each on 16 vCPUs (AMD EPYC, Intel Xeon)."]}